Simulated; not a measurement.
{"formula": "Lu3Mg2CrS8", "space_group": "R-3m", "property": "relaxed structure and formation energy", "method": {"name": "r²SCAN", "program": "dft", "known_error": "On compounds other than oxides and halides in our tests, it missed measured formation enthalpies by 0.06 eV per atom and volumes by 1.6% on average. Its competing phases and elements may have used any of our builds. Put on one zero, their energies agreed within 0.13 meV per atom in nine of ten, but about one magnetic run in fifty ended in another state."}, "notes": ["A learned potential took the relaxation's first steps, and DFT finished it. No distortion of lower symmetry was looked for, except any that an order of spins or orbitals brings, so the crystal may be unstable against one.", "The hull is built from a list of measured and predicted phases of these elements, in the same method. Most of those were relaxed by a learned potential and then loosely by DFT, which in a few left the potential's cell as it was.", "In our tests the cohesive energies of 22 transition metals missed by 0.4 eV per atom on average, and a compound carries its elements' errors in proportion.", "A label such as S1 counts that element's sites, in the structure's order.", "Our list of phases has no other structure of this formula, so none was compared.", "The relaxed crystal is itself among the listed phases, one from the Materials Project.", "Its gap is called direct or indirect in the zone of the magnetic cell, which is twice as large as the crystal's primitive cell and folds its bands.", "r²SCAN can choose the wrong magnetic order, or give one to a crystal that really has none."], "caution": "Some of these results are doubtful; see the notes after them.", "structure": {"cell": {"a": 7.644, "c": 18.498}, "sites": [["Lu", "9d", 0.5, 0, 0.5], ["Mg", "6c", 0, 0, 0.3744], ["Cr", "3a", 0, 0, 0], ["S", "6c", 0, 0, 0.2442], ["S", "18h", 0.1531, 0.8469, 0.079]], "relaxed_in": "r²SCAN", "before_relaxation": {"source": "a calculated one from the Materials Project", "space_group": "R-3m", "cell": {"a": 7.678, "c": 18.518}, "sites": [["Lu", "9d", 0.5, 0, 0.5], ["Mg", "6c", 0, 0, 0.3749], ["Cr", "3a", 0, 0, 0], ["S", "6c", 0, 0, 0.244], ["S", "18h", 0.1525, 0.8475, 0.0788]]}}, "values": {"formation_energy_eV_per_atom": -1.889, "energy_above_hull_meV_per_atom": 38, "cohesive_energy_eV_per_atom": 5.0, "band_gap_eV": 1.74, "gap_is_direct": false, "least_direct_gap_eV": 2.0, "density_g_per_cm3": 4.69, "volume_Å3_per_atom": 22.29, "magnetic_order": "antiferromagnetic", "kind_of_order_is_decided_in_this_method": true, "net_moment_μB_per_formula_unit": 0.0, "dimensions_of_bonding": 3, "is_polar": false, "nearest_neighbours_Å": {"Mg–S": 2.41, "Cr–S": 2.5, "Lu–S": 2.63}, "neighbours": {"Lu": "6 S (2 at 2.63 and 4 at 2.67 Å) [LuS₆ octahedron, angles 82 to 98°]", "Mg": "4 S (1 at 2.41 and 3 at 2.49 Å) [MgS₄ tetrahedron, angles 106 to 112°]", "Cr": "6 S at 2.50 Å [CrS₆ octahedron]", "S1": "1 Mg at 2.41 Å and 3 Lu at 2.63 Å", "S2": "1 Mg at 2.49 Å, 1 Cr at 2.50 Å and 2 Lu at 2.67 Å"}, "shortest_distances_of_other_pairs_Å": {"Lu–Cr": 3.79, "Lu–Lu": 3.82}, "lowest_mixture_of_other_formulas": [{"formula": "Lu2MgS4", "space_group": "Fd-3m", "share_of_atoms": 0.75, "formation_energy_eV_per_atom": -2.153, "structure_is_from": "the Materials Project"}, {"formula": "MgCr2S4", "space_group": "Fd-3m", "share_of_atoms": 0.25, "formation_energy_eV_per_atom": -1.248, "structure_is_from": "the Materials Project"}], "energy_above_that_mixture_meV_per_atom": 38}, "notes_on_the_results": {"notes": ["Through its 6 S, Lu shares edges with 4 Lu and 2 Cr, and corners with 6 Mg. Through its 4 S, Mg shares corners with 9 Lu and 3 Cr. Through its 6 S, Cr shares edges with 6 Lu, and corners with 6 Mg.", "The formation energy is relative to hcp Lu (ferromagnetic in r²SCAN, unlike the real metal; the moments lower that metal by about 25 meV per Lu atom), hcp Mg, antiferromagnetic bcc Cr and orthorhombic S₈.", "Without a U, the gap in r²SCAN of a compound with moments on an open d shell can be several times too narrow."]}, "run_times": {"relaxation_and_ground_state": ["r²SCAN single point, 9 runs: from 4 s (14 atoms, 3×3×3 k-mesh, light settings) to 35 s (28 atoms, 16 k-points, spin-polarised, light settings) on 4 vCPUs (Intel Xeon), summing to 2.8 min.", "r²SCAN single point (28 atoms, 64 k-points, spin-polarised): 15 s on 16 vCPUs (AMD EPYC).", "r²SCAN relaxation (14 atoms, 3×3×3 k-mesh, spin-polarised, 5 steps): 12 s on 4 vCPUs (AMD EPYC 9R45).", "r²SCAN single point with band energies (28 atoms, 64 k-points, bands at 26 k-points, spin-polarised): 26 s on 16 vCPUs (AMD EPYC).", "r²SCAN single point with band energies (28 atoms, 64 k-points, bands at 11 k-points, spin-polarised): 73 s on 4 vCPUs (Intel Xeon Platinum 8488C).", "Together these used 28 vCPU-minutes."]}}